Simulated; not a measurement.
{"formula": "TiV4Al5", "space_group": "P4/mmm", "property": "magnetic moments under pressure", "method": {"name": "r²SCAN, from cells of slightly less and more volume with the shape and atoms relaxed, at 0 K", "program": "dft", "known_error": "In our tests of r²SCAN on three strongly magnetic metals, the net moment's fall with pressure was within 12% of the measured one in two of them, but three times too small in YFe₂, and in 29 crystals whose d ln m/d ln V was 1 or more, another meta-GGA found no magnetic order in half, and typically differed by a factor of two in the rest."}, "notes": ["r²SCAN can give V, Cr or Mn moments that are too large, or that the real metal lacks, and may then make it far too soft. In one test, on ten metals in which a third or more of the atoms were of those elements and had at least 1 μB, three bulk moduli were 24 to 43% below the measured ones, and the rest within 18%."], "caution": "The crystal's structure or ground state is in some doubt; see the notes after the results.", "values": {"log_moment_slope_with_log_volume": 4.21, "hydrostatic_bulk_modulus_GPa": 114}, "structure": {"cell": {"a": 2.709, "c": 20.119}, "sites": [["Ti", "1a", 0, 0, 0], ["V", "2g", 0, 0, 0.2015], ["V", "2g", 0, 0, 0.4029], ["Al", "1d", 0.5, 0.5, 0.5], ["Al", "2h", 0.5, 0.5, 0.1042], ["Al", "2h", 0.5, 0.5, 0.3022]], "relaxed_in": "r²SCAN", "starting_structure": "a calculated one from the Alexandria database"}, "ground_state": {"method": "r²SCAN", "program": "dft", "energy_above_hull_meV_per_atom": 54, "magnetic_order": "antiferromagnetic"}, "notes_on_the_results": {"notes": ["With 2% less and more volume (steps of 0.02 in ln V), and the shape and atoms relaxed, in the same magnetic order, the pressure changes by +2.37 and −2.17 GPa, which is a bulk modulus of 114 GPa. Each 1% of volume changes a by 0.35% and c by 0.30%.", "The integral of the spin density's size, which is 0.70 μB per atom, changes by −8.75% when squeezed and by +8.08% when stretched, so d ln m/d ln V is 4.21.", "The remaining notes are on the crystal's structure and ground state.", "Only some starts reach its moments, and DFT often gives such a metal moments that the real one lacks, so this one's may not be real."]}, "run_times": {"this_property": ["r²SCAN relaxation in a fixed cell, 5 runs (20 atoms, 324 k-points, spin-polarised): from 17 s (1 step) to 63 s (4 steps) on 16 vCPUs, summing to 3.2 min."]}}